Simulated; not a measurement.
{"formula": "RbHgTe", "space_group": "Imm2", "property": "relaxed structure and formation energy", "method": {"name": "r²SCAN+rVV10", "program": "dft"}, "notes": ["A learned potential took the relaxation's first steps, and DFT finished it. No distortion of lower symmetry was looked for, except any that an order of spins or orbitals brings, so the crystal may be unstable against one.", "The values with spin–orbit coupling rest on a further run, with no atom moved. All the others leave it out.", "The hull is built from a list of measured and predicted phases of these elements, in the same method. Most of those were relaxed by a learned potential and then loosely by DFT, which in a few left the potential's cell as it was.", "A label such as Rb1 counts that element's sites, in the structure's order.", "The formation energy is relative to bcc Rb, solid Hg and trigonal Te.", "Our list of phases has no other structure of this formula, so none was compared."], "caution": "Some of these results are doubtful; see the notes after them.", "structure": {"cell": {"a": 4.841, "b": 10.025, "c": 8.605}, "sites": [["Rb", "2a", 0, 0, 0], ["Rb", "2b", 0, 0.5, 0.12], ["Hg", "4d", 0, 0.1397, 0.3709], ["Te", "4d", 0, 0.2636, 0.6939]], "relaxed_in": "r²SCAN+rVV10", "before_relaxation": {"source": "a calculated one from the Alexandria database", "space_group": "Cm", "cell": {"a": 13.741, "b": 4.865, "c": 9.353, "beta": 132.39}, "sites": [["Rb", "2a", 0, 0, 0], ["Rb", "2a", 0.4831, 0, 0.3808], ["Hg", "2a", 0.161, 0, 0.7822], ["Hg", "2a", 0.8688, 0, 0.5229], ["Te", "2a", 0.2449, 0, 0.5687], ["Te", "2a", 0.7261, 0, 0.013]]}}, "values": {"formation_energy_eV_per_atom": -0.71, "energy_above_hull_meV_per_atom": 43, "cohesive_energy_eV_per_atom": 2.07, "band_gap_eV": 0.0, "states_at_fermi_level_per_eV_per_atom": 0.02, "unenhanced_sommerfeld_coefficient_mJ_per_K2_per_mol_of_atoms": 0.05, "density_g_per_cm3": 6.58, "volume_Å3_per_atom": 34.8, "magnetic_order": "none", "formation_energy_with_spin_orbit_eV_per_atom": -0.717, "band_gap_with_spin_orbit_eV": 0.0, "states_at_fermi_level_with_spin_orbit_per_eV_per_atom": 0.016, "dimensions_of_bonding": 3, "is_polar": true, "nearest_neighbours_Å": {"Hg–Hg": 2.8, "Hg–Te": 3.02, "Rb–Hg": 3.49}, "neighbours": {"Rb1": "2 Hg at 3.49 Å, 6 Te (2 at 3.73 and 4 at 3.78 Å) and 2 Rb at 4.07 Å [RbTe₆ trigonal prism]", "Rb2": "6 Hg (4 at 3.52 and 2 at 4.21 Å), 4 Te at 3.64 Å and 2 Rb at 4.07 Å [2 more Te at 4.37 Å]", "Hg": "1 Hg at 2.80 Å, 3 Te (2 at 3.02 and 1 at 3.04 Å) and 4 Rb (1 at 3.49, 2 at 3.52 and 1 at 4.21 Å)", "Te": "3 Hg (2 at 3.02 and 1 at 3.04 Å) and 5 Rb (2 at 3.64, 1 at 3.73 and 2 at 3.78 Å)"}, "lowest_mixture_of_other_formulas": [{"formula": "Rb2HgTe2", "space_group": "Ibam", "share_of_atoms": 0.833, "formation_energy_eV_per_atom": -0.904, "structure_is_from": "OQMD"}, {"formula": "Hg", "share_of_atoms": 0.167}], "energy_above_that_mixture_meV_per_atom": 43}, "notes_on_the_results": {"notes": ["The states at the Fermi level are averaged over about 0.1 eV. Its bands overlap so little that this average may be what gives it most of them, so they and the Sommerfeld coefficient are only rough.", "The crystal's relaxation began in space group Cm with 6 atoms in the primitive cell, and ended within 0.03 Å of the higher symmetry of space group Imm2.", "Through its 3 Te, Hg shares corners with 6 Hg (Hg–Te–Hg 107 to 126°). That count leaves out Rb.", "No lower state came from starting with parallel spins.", "It has no gap, as the valence and conduction bands overlap, by at least 0.19 eV.", "With spin–orbit coupling it has no gap, as the valence and conduction bands overlap by at least 0.03 eV. Without it there is none, as they overlap by at least 0.19 eV. The two overlaps come from different k-points, so a change in them needn't all be the coupling's.", "Its bands, in r²SCAN+rVV10, touch or overlap only slightly, and that functional can close a real gap."], "on_the_method": {"known_error": "On compounds with a large volume per atom in our tests, it missed measured formation enthalpies by 0.06 eV per atom and volumes by 1.7% on average. Its competing phases and elements may have used any of our builds. Put on one zero, their energies agreed within 0.13 meV per atom in nine of ten, but about one magnetic run in fifty ended in another state."}}, "run_times": {"relaxation_and_ground_state": ["The learned potential PET-MAD, first guess at the structure, which DFT may not use (6 atoms): 12 s on 4 vCPUs (AMD EPYC).", "r²SCAN+rVV10 single point, 3 runs (6 atoms): from 20 s (45 k-points, spin-polarised) to 51 s (240 k-points) on 4 vCPUs (Intel Xeon), summing to 92 s.", "r²SCAN+rVV10 single point, 2 runs (6 atoms, 160 k-points, spin-polarised, light settings): 8 to 10 s each on 16 vCPUs (Intel Xeon).", "r²SCAN+rVV10 relaxation, 5 runs (6 atoms): from 9 s (96 k-points, 2 steps) to 39 s (450 k-points, 5 steps) on 16 vCPUs (Intel Xeon), summing to 2.0 min.", "r²SCAN+rVV10 single point with band energies (6 atoms, 240 k-points, bands at 324 k-points): 31 s on 16 vCPUs (Intel Xeon).", "r²SCAN+rVV10 single point with band energies, 2 runs (6 atoms, 240 k-points): 33 s (bands at 26 k-points) and 34 s (bands at 19 k-points) on 4 vCPUs (Intel Xeon).", "r²SCAN+rVV10 single point with density of states (6 atoms, 108 k-points, 864-point k-mesh for the density of states): 27 s on 16 vCPUs (Intel Xeon).", "r²SCAN+rVV10+SOC single point with density of states (6 atoms, 108 k-points, 864-point k-mesh for the density of states): 2.2 min on 16 vCPUs (Intel Xeon).", "r²SCAN+rVV10+SOC single point with band energies (6 atoms, 108 k-points, bands at 12 k-points): 19 s on 16 vCPUs (Intel Xeon).", "Together these used 1.7 vCPU-hours."]}}